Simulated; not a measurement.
{"formula": "CuZn2InS4", "space_group": "I-42m", "property": "point defect", "of": {"defect": "Cu on Zn's site"}, "method": {"name": "DD-RSH-CAM supercell at one k-point, with the atoms held where r²SCAN left them after a search in PBEsol, and corrected for its size", "program": "VASP 6.6.1, with our DFT code for the band gap and the permittivities, our DFT code for the step to the valence-band top, and pydefect 0.10.1 for the correction", "known_error": "This sort of defect wasn't checked systematically, but donors' levels deeper than 0.1 eV were 0.4 eV from measured ones on average, and anion vacancies' 0.2 eV. Any check of this hybrid's levels against measurement, here or in the notes, used r²SCAN's step from the supercell's highest filled level to the valence-band top. None was repeated with the hybrid's own step, which is used here. That step is calculated in our DFT code, and is taken to be the same in VASP."}, "notes": ["Charges from +1 to −3 were calculated, in a supercell of 48 atoms whose images lie 10.2 Å apart. There, at one mean-value k-point, away from Γ, VASP relaxed 16 defect structures with PBEsol, and then, with r²SCAN, the best at each charge that the defect held. A relaxation stops, often at its first step in the second functional, once it is predicted to gain under 4 meV more in the first or 8 meV in the second, and that gain is counted. One that runs out of steps may have up to 50 meV left. The size correction (after Kumagai and Oba) uses a static permittivity of 9.5 to 9.8 by axis.", "Where Cu has a partly filled d or f shell, its levels are less sure, since its structures and spins come from semilocal functionals, and a hybrid too can misplace such a shell.", "Each charge's spin was chosen at a k-point that splits degenerate levels, and in PBEsol unless another came close there, so a higher one may be the true one. Only the nearest neighbours are listed, so longer bonds may be left out.", "The remaining notes are on the crystal's structure and ground state.", "r²SCAN puts Cu's and Ag's filled d levels too high, so such a compound's gap is typically 0.6 to 1.1 eV too narrow, and can close."], "values": {"host_band_gap_eV": 2.71, "stable_charges": [1, 0, -1], "transition_levels": [{"charges": "+1/0", "above_valence_band_eV": 0.57, "below_conduction_band_eV": 2.13}, {"charges": "0/-1", "above_valence_band_eV": 1.61, "below_conduction_band_eV": 1.1}]}, "structure": {"cell": {"a": 5.454, "c": 10.958}, "sites": [["Cu", "2a", 0, 0, 0], ["Zn", "4d", 0, 0.5, 0.25], ["In", "2b", 0, 0, 0.5], ["S", "8i", 0.2362, 0.2362, 0.1286]], "relaxed_in": "r²SCAN", "starting_structure": "a calculated one from the Materials Project"}, "ground_state": {"method": "r²SCAN", "program": "our DFT code", "energy_above_hull_meV_per_atom": 5, "magnetic_order": "none"}, "notes_on_the_results": {"notes": ["VASP then ran DD-RSH-CAM on five of the defect's structures and on the perfect cell, with the atoms held. Those are the states that were stable in r²SCAN or might become so, with any other spin that lay lowest in PBEsol but that neither of the two could hold, and the hybrid hasn't tested any other charge. The valence-band top is the perfect cell's highest level, moved by DD-RSH-CAM's own step from its k-point to the true top, and the gap of 2.7 eV is DD-RSH-CAM's by our DFT code. The step from the perfect cell's highest filled level to the valence-band top is 0.29 eV, by two DD-RSH-CAM runs in our DFT code on r²SCAN's structures: the perfect supercell at its one k-point, and the crystal's own cell on a k-mesh. Having only one k-point shifts that level, usually downwards through the exact exchange, and counting the step from it cancels that error. DD-RSH-CAM's share of exact exchange falls from 100% at short range to 15% at long range, which is the inverse of the crystal's electronic permittivity, and is half way between at 0.4 Å. In our tests DD-RSH-CAM gives Cu₂O its measured gap, but makes those of CuCl, CuBr and CuI 0.5 to 0.8 eV too wide.", "As the Fermi level rises through the gap, the defect's charge goes from +1 to 0, then −1. (+1/0) lies 0.57 eV above the valence-band top and 2.13 eV below the conduction-band bottom. (0/−1) lies 1.61 eV above the valence-band top and 1.10 eV below the conduction-band bottom.", "Counting from the valence-band top, the study from r²SCAN's energies, in HSE06's gap of 2.0 eV, has (0/−1) at 0.90 eV. That puts (0/−1) 1.14 eV below HSE06's conduction-band bottom.", "At a charge of −1, it has 4 S at 2.31 Å, where Zn had 4 S at 2.34 Å. At a charge of 0, with one unpaired electron and 92% of the atoms' spin on one Cu, it has 4 S at 2.32 Å, where Zn had 4 S at 2.34 Å. At a charge of +1, with two unpaired electrons and 91% of the atoms' spin on two Cu, it has 4 S at 2.31 Å, where Zn had 4 S at 2.34 Å."]}, "run_times": {"this_property": ["Our DFT code, r²SCAN DFPT permittivity and Born charges with their ground state (8 atoms, 147 k-points, further k-points of its own for the field's response): 15 s on 16 vCPUs (AMD EPYC).", "Our DFT code, RPA@r²SCAN dielectric matrix at one q-point with its ground state (8 atoms, 4 k-points, 680 empty bands, 150 eV screening cutoff): 13 s on 16 vCPUs (Intel Xeon).", "Our DFT code, DD-RSH-CAM single point (8 atoms, 5×5×5 k-mesh): 51 s on 16 vCPUs (AMD EPYC).", "Our DFT code, r²SCAN single point (8 atoms, 75 k-points): 5 s on 4 vCPUs (Intel Xeon 6975P-C).", "Our DFT code, HSE06 single point (8 atoms, 5×5×5 k-mesh): 33 s on 16 vCPUs (AMD EPYC).", "Our DFT code, r²SCAN single point with band energies (8 atoms, 147 k-points, bands at 4 k-points): 5 s on 4 vCPUs (Intel Xeon 6975P-C).", "Our DFT code, r²SCAN DFPT Γ-point phonons, permittivity and Born charges with their ground state (8 atoms, 147 k-points, further k-points of its own for the field's response): 79 s on 4 vCPUs (Intel Xeon 6975P-C).", "pydefect, finite-size charge corrections, 27 runs: 2 to 3 s each on 4 vCPUs, summing to 56 s.", "Our DFT code, DD-RSH-CAM single point of the perfect supercell for the step to the valence-band top (48 atoms, 1 k-point): 13 s on 16 vCPUs (Intel Xeon).", "Our DFT code, DD-RSH-CAM single point with band edges for the step to the valence-band top (8 atoms, 125 k-points): 13 s on 16 vCPUs (Intel Xeon).", "Its runs, timed or not, include those on the perfect crystal, and the semilocal search for the defect's structures."]}}